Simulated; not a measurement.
{"fragment": "Al(CH3)3", "formula": "AlC3H9", "covered_by": "CO*, 4 in the cell, or 4.3 a nm²", "face": "NiAl(110)", "about": "Part of a network of reactions for the thermal atomic layer deposition of NiAl on itself. The slab was cut from the crystal at rev-vdW-DF2's lattice (a = 2.881 Å), and is 6.2 Å thick, with its lowest 50% of atoms held and Al and Ni outermost. In rev-vdW-DF2 it had the lowest surface energy of 8 endings of 5 low-index faces that aren't polar, each in its smallest cell, at chemical potentials midway between those of the film's equilibria with its two neighbouring solids. In rev-vdW-DF2's tests of this slab with Cl, CO and an adatom, a finer k-mesh than the energies' moved an energy of adsorption by up to 0.02 eV (1.2%), a wider cell (where the site was the same) by 0.01 eV (1.1%), and more held layers by 0.04 eV (2.9%), where the percentages are of those energies' mean size.", "method": "Plane-wave PAW DFT in our DFT code. rev-vdW-DF2 made the structures and vibrations, from starts that learned potentials proposed, and r²SCAN+rVV10, optB88-vdW and RPBE are single points on those structures. optB88-vdW is close kin to rev-vdW-DF2, so their agreement shows little. RPBE has no dispersion, so it binds large fragments too weakly, to the slab and to each other. A star marks what is adsorbed. Energies are electronic, with no zero-point energy unless they say so. PET-MAD ran with D3 dispersion. The slab is Al32Ni32, with its lowest 32 atoms held, in a cell of 0.94 nm² by 25 Å, with a dipole correction. Its k-mesh is 2×2 shifted for structures and 3×3 for energies, which are extrapolated from a Gaussian smearing of 0.2 eV. Each energy had a search for lower electronic states. rev-vdW-DF2's also tested for a magnet, and the other methods have spin only where it found one. In a bond or a structure the slab's atoms are marked (s) and the layer's (l), and z is from the slab's highest atom under the layer alone. Atoms count as bonded within 1.22 times the sum of their covalent radii plus 0.1 Å, and hollows of different stacking aren't told apart. Wavenumbers are with the slab held still, so by the reduced mass the stretch of a bond to one of its atoms is too low, by up to about half where that atom is much the lighter. The layer is held still too, so the stretch of a heavy atom's bond to one of its light atoms can be several times too low. The layer's copies are spectators, and whatever the equation names is added to them. Every structure has that same count, which stay whole on the slab but are arranged anew, and its energy is taken against the layer alone, as its own search arranged it, which needn't be the lowest way. What is added can squeeze the spectators into the rest of a small cell, which can cost more than on a wide face at this coverage. Only a metal atom that is added, bare or in a complex, may bond to spectators, and not if one of its ligands is their like. Any other bond to one counts as another species, and so as another step. Whether such a layer would form, or last at a process's temperature, isn't tested here.", "the_layer_alone_in_rev-vdW-DF2": {"copies_by_their_bonds": {"C to 1 Ni": 4}}, "known_errors": ["Against 9 binding energies of H, O and small molecules on Ru, Rh and Ir, derived from measurements, the mean absolute error was 0.33 eV (29% of the mean size) in rev-vdW-DF2, 0.49 (43%) in r²SCAN+rVV10, 0.33 (29%) in optB88-vdW and 0.29 (25%) in RPBE. In rev-vdW-DF2, all of them were too strong. RPBE's error is mostly that of NH₃ and two alkanes, which it binds too weakly or not at all. In rev-vdW-DF2, 7 differences between them of over 0.2 eV (0.61 on average) were 25% off, and 100% had the right sign. So rev-vdW-DF2 missed our pass mark (0.2 eV and 25%, with differences under 50% off and 85% right in sign). Trends between faces are barely tested. No measured case had a halogen, a precursor or a large ligand, or was on Mo or a compound.", "In all 26 whole reactions that were checked against tabulated enthalpies (of metal halides, carbonyls and RuO₄), all four methods put the way from the gaseous precursor to the film too far uphill, by a mean 1.6 to 1.9 eV a molecule (47% to 57% of the mean size). Their spread doesn't show this error, and how it's shared among the steps is unknown.", "That check is of clean faces. Among spectators only two values were checked, water's binding among O on Ru and CO's barrier to burning among O on Rh (with 0.44 of a layer, against the measured 0.5), and the mean absolute error was 0.18 eV (20% of the mean size) in rev-vdW-DF2, 0.33 (37%) in r²SCAN+rVV10, 0.18 (21%) in optB88-vdW and 0.27 (30%) in RPBE. These are too few for a pass.", "A lower arrangement may exist. A fragment that is no step's reactant has seldom had such a start.", "Of 161 random states and tops on covered faces, a search twice as long from another seed found one lower by over 0.1 eV for 29 (18%), by 1.12 eV at most, and only a higher one for 25. It found one for 1 of the 2 that had none.", "In 14 random cases with no spin in the narrower cells, VASP's r²SCAN+rVV10 gave the saddles' heights over their two ends within 0.008 eV of this program's on average (1.0% of their mean size), and 0.04 eV at worst."], "search": "The learned potential PET-MAD relaxed 56 starts, and then 32 changes to the lowest. The starts brought the free molecule down onto the layer or into a hole in it, or took its poses from the clean face, so a lower form may lie behind a barrier. Another learned potential relaxed the lowest again. DFT relaxed 5 of the proposed structures.", "reaction": "Al(CH3)3(g) → Al(CH3)3*", "its_energy_eV": {"covered": {"rev-vdW-DF2": -0.93, "r²SCAN+rVV10": -1.12, "optB88-vdW": -1.0, "RPBE": 0.42, "range": "1.54 eV, 178% of their mean size (0.19 eV without RPBE)", "signs": "differ, but only by RPBE's"}, "clean": {"rev-vdW-DF2": -0.91, "r²SCAN+rVV10": -1.08, "optB88-vdW": -0.93, "RPBE": 0.05}}, "rise_from_the_clean_face_eV": {"rev-vdW-DF2": -0.02, "r²SCAN+rVV10": -0.03, "optB88-vdW": -0.07, "RPBE": 0.37, "range": "0.44 eV, 359% of their mean size (0.05 eV without RPBE)", "signs": "differ, but only by RPBE's"}, "entrance": "PET-MAD pressed the molecule through the layer onto the slab and lifted it off in several ways, and DFT relaxed only the highest point of the lowest one or two, with the height of its centre held and springs that keep its bonds from stretching far, which can raise it. A point whose layer then moved by over 0.8 Å is passed over, so the easiest way in may be lower. It lay 3.1 Å from the slab, and at -0.29 eV against the free molecule in rev-vdW-DF2. So no clear barrier over the gas was seen, but the potential may hide one further in.", "in_rev-vdW-DF2": {"bonded": "Al to 1 Al and 1 Ni; C to 1 Al", "bonded_on_the_clean_face": "Al to 2 Al and 2 Ni; C to 1 Al", "bonds_to_the_slab_Å": {"Al1–Ni(s)": [2.49], "Al1–Al(s)": [2.77], "C10–Al(s)": [2.19]}, "own_bonds_Å": {"Al1–C2": 1.98, "Al1–C6": 1.99, "Al1–C10": 2.24}, "bader_charge_e": -0.07, "bader_charges_e": {"Al1": 2.15, "C2": -0.7, "C6": -0.68, "C10": -0.87}, "work_function_eV": {"the_layer_alone": 5.25, "with_it": 5.09}, "wavenumbers_cm-1": "48 79 107 112 136 140 156 184 187 206 259 278 358 490 550 556 597 620 657 664 688 1160 1170 1179 1378 1383 1385 1390 1396 1405 2896 2905 2912 2951 2979 2983 2994 3002 3008", "to_the_nearest_spectators_Å": ["H8–O(l) 2.65", "H3–O(l) 2.85", "C10–C(l) 3.13"], "structure_Å": "Al1 0.00 0.00 2.19; C2 1.69 0.19 3.20; H3 2.23 -0.76 3.31; H4 2.40 0.94 2.79; H5 1.43 0.52 4.22; C6 -1.38 -1.08 3.12; H7 -1.18 -2.15 2.99; H8 -2.42 -0.91 2.77; H9 -1.37 -0.85 4.20; C10 -0.69 2.12 2.39; H11 -1.35 2.99 2.21; H12 -1.14 1.67 3.29; H13 0.30 2.53 2.64; Al(s) -0.98 1.72 0.25; Ni(s) -0.14 -0.61 -0.22; O(l) -5.06 -0.86 2.90; O(l) 2.98 -3.47 2.87; C(l) -3.74 1.95 1.69"}, "run_times": ["a search for a fragment's layers with the learned potential PET-MAD (104 atoms): 2,151 s on 16 vCPUs (AMD EPYC).", "anneals by molecular dynamics, and relaxations with a learned potential, and not DFT (72 atoms): 95 s on one shared H100.", "relaxations with a learned potential, and not DFT, 2 runs (72 to 85 atoms): 1 to 2 s each on one shared H100.", "rev-vdW-DF2 relaxation of a slab in our DFT code, 10 runs (72 to 85 atoms): 40 to 212 s each on 16 vCPUs (AMD EPYC, Intel Xeon).", "rev-vdW-DF2 single point on a slab in our DFT code, with a search for lower electronic states, 6 runs (72 to 85 atoms): 35 to 802 s each on 16 vCPUs (AMD EPYC, Intel Xeon).", "a search for a fragment's poses with the learned potential PET-MAD (77 atoms): 284 s on 16 vCPUs (AMD EPYC).", "a search for a fragment's poses among spectators with the learned potential PET-MAD (85 atoms): 780 s on 16 vCPUs (AMD EPYC).", "r²SCAN+rVV10 single point on a slab in our DFT code, with a search for lower electronic states, 3 runs (72 to 85 atoms): 102 to 127 s each on 16 vCPUs (AMD EPYC).", "optB88-vdW single point on a slab in our DFT code, with a search for lower electronic states, 3 runs (72 to 85 atoms): 29 to 130 s each on 16 vCPUs (AMD EPYC, Intel Xeon).", "RPBE single point on a slab in our DFT code, with a search for lower electronic states, 3 runs (72 to 85 atoms): 25 to 38 s each on 16 vCPUs (AMD EPYC).", "rev-vdW-DF2 force constants of an adsorbate by finite differences in our DFT code, 3 runs (85 atoms): 281 to 1,486 s each on 16 vCPUs (AMD EPYC, Intel Xeon).", "rev-vdW-DF2 relaxation with a molecule's height held in our DFT code, with the learned potential PET-MAD choosing the steps, 2 runs (85 atoms): 241 to 242 s each on 16 vCPUs (Intel Xeon)."]}